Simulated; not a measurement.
{"formula": "CrTi2S4", "space_group": "C2/m", "property": "altermagnetism and spin splitting", "method": {"name": "r²SCAN", "program": "dft", "known_error": "Its classing of a given order agreed with a second analysis for all 137 antiferromagnets in our tests, so it is as sure as the calculated order and structure."}, "notes": ["The remaining notes are on the crystal's structure and ground state.", "Without a U, r²SCAN can turn an insulating sulfide or selenide with moments into a metal, as r²SCAN did GaV₄S₈ in our tests, though most such metals had no gap in HSE06 either.", "r²SCAN can give a metal moments that are too large, or that the real one lacks, and can choose the wrong order."], "structure": {"cell": {"a": 13.146, "b": 3.436, "c": 5.944, "beta": 117.51}, "sites": [["Cr", "2a", 0, 0, 0], ["Ti", "4i", 0.2576, 0, 0.2446], ["S", "4i", 0.1216, 0, 0.7921], ["S", "4i", 0.371, 0, 0.7103]], "relaxed_in": "r²SCAN", "starting_structure": "a calculated one from the Alexandria database"}, "values": {"is_altermagnet": false, "largest_spin_moment_within_a_sphere_μB": 3.1}, "ground_state": {"method": "r²SCAN", "program": "dft", "energy_above_hull_meV_per_atom": 3, "magnetic_order": "antiferromagnetic"}, "notes_on_the_results": {"notes": ["In the calculated order, spins are parallel out to 5.94 Å, and opposed in all of the Cr–Cr pairs at 6.74 Å and in all at 6.79 Å. The real crystal's pattern can be another.", "It isn't an altermagnet, since a translation takes one spin's atoms to the other's, which makes the two spins' bands the same at every k-point. None of the orders that were searched is one."]}}